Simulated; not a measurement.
{"material": "amorphous Sb₉Te₅₄Se₃₇", "nominal_atomic_percent": {"Sb": 9.0, "Se": 37.0, "Te": 54.0}, "how_its_cells_were_made": "A learned potential (a NEP) cooled 6 melts of about 99 atoms (starting temperature 1200 K) at 0.7 K/ps, under 0.3 GPa, and another, PET-MAD, annealed them. VASP, in r²SCAN+rVV10 without spin, then relaxed each glass's atoms and volume at 0 K. The melts were cooled under a load, which was chosen to bring six trial glasses near their measured densities. So fast a quench leaves more disorder than a real glass has, and the composition may really crystallise or unmix.", "cell": "Number 1 of 6. One cell's values scatter about the glass's.", "atoms_in_the_cell": {"Sb": 8, "Se": 36, "Te": 52}, "structure": {"method": "A learned potential's quench, last relaxed in r²SCAN+rVV10 by our DFT code.", "cubic_cell_side_angstrom": 14.783, "positions_angstrom": {"Sb": [[1.31, 14.2, 2.05], [9.9, 14.0, 8.18], [0.21, 13.81, 10.49], [9.83, 12.27, 4.74], [1.4, 6.34, 1.02], [0.84, 10.01, 2.71], [12.99, 11.32, 7.88], [0.07, 1.48, 4.94]], "Se": [[11.98, 13.14, 9.61], [0.5, 11.61, 9.13], [3.34, 0.46, 3.34], [0.9, 0.84, 8.65], [9.18, 6.88, 9.99], [6.37, 14.64, 0.54], [5.7, 13.36, 7.54], [12.41, 2.33, 4.41], [1.64, 8.85, 0.01], [6.56, 9.54, 2.46], [1.87, 5.79, 5.48], [12.25, 11.61, 2.23], [5.64, 3.38, 2.26], [11.81, 9.41, 9.23], [6.56, 12.85, 9.66], [1.14, 10.76, 5.33], [13.79, 0.49, 7.29], [14.26, 7.24, 2.54], [11.41, 2.42, 13.81], [2.52, 11.92, 2.01], [2.82, 8.73, 3.79], [10.18, 14.65, 1.94], [7.86, 2.61, 9.56], [9.08, 11.71, 7.17], [3.7, 10.34, 7.81], [12.89, 10.31, 12.11], [14.42, 13.86, 4.02], [3.89, 10.43, 11.11], [11.36, 6.37, 6.82], [14.35, 6.68, 12.58], [10.96, 14.49, 5.89], [12.0, 10.78, 4.46], [3.58, 6.87, 2.45], [7.57, 6.0, 1.09], [5.94, 1.34, 13.53], [3.26, 2.22, 6.52]], "Te": [[13.07, 5.8, 10.55], [5.51, 1.84, 10.19], [10.46, 8.69, 7.17], [11.89, 1.74, 1.9], [4.22, 4.98, 14.01], [3.17, 12.84, 7.82], [3.06, 13.84, 10.91], [2.62, 4.72, 11.73], [10.52, 10.08, 1.05], [4.62, 11.11, 13.42], [4.27, 8.8, 0.17], [3.34, 7.49, 11.4], [8.77, 2.01, 13.71], [14.58, 8.93, 6.47], [14.7, 11.81, 13.21], [3.69, 3.4, 8.81], [7.94, 1.3, 2.05], [12.57, 8.26, 13.61], [2.56, 14.01, 13.71], [10.13, 6.15, 12.5], [11.95, 2.38, 8.21], [8.34, 9.36, 4.38], [13.21, 4.92, 3.24], [7.01, 14.64, 4.5], [8.04, 4.23, 12.27], [14.67, 2.97, 14.78], [4.82, 13.14, 3.8], [1.52, 1.74, 12.91], [6.12, 10.11, 9.64], [11.78, 0.22, 12.3], [9.12, 2.88, 5.51], [8.66, 11.95, 0.16], [13.05, 13.62, 14.4], [7.29, 1.54, 7.1], [6.88, 6.11, 7.32], [7.59, 5.07, 4.76], [5.98, 7.04, 10.5], [11.51, 5.28, 0.19], [7.58, 8.46, 0.38], [4.9, 7.52, 6.08], [9.77, 4.98, 8.41], [6.11, 10.03, 5.98], [1.57, 3.25, 2.3], [9.18, 12.17, 12.25], [1.51, 8.08, 8.71], [3.62, 4.01, 4.72], [14.39, 4.79, 5.83], [0.62, 5.49, 9.01], [12.9, 2.7, 10.71], [3.98, 2.5, 0.61], [9.79, 5.75, 2.35], [8.01, 9.7, 11.68]]}}, "density": {"method": "The volume that VASP's r²SCAN+rVV10 gave after the learned potential's quench.", "known_error": "It was about 4% under the measured density in 32 chalcogenide glasses and films.", "g_per_cm3": 5.37}, "thermal_conductivity": {"method": "Calculated by the harmonic theory of Allen and Feldman, in r²SCAN+rVV10 without spin, by our plane-wave PAW DFT code. That relaxed the cell's atoms again at its volume, to 0.003 eV/Å, and found its force constants by perturbation theory, at 300 eV and Γ. They were interpolated to 4×4×4 wavevectors. The long-ranged forces of the Born charges are left out in this cell, and the levels there are smeared by 0.05 eV. A mode's diffusivity sums its couplings to the others by the heat flux, and we gave that sum's delta function a Gaussian's standard deviation of 0.29 meV, which is four spacings of the lower half of the modes. The modes have Bose–Einstein statistics, and the structure is frozen at every temperature. Anharmonicity, the long free paths of sound waves, any electrons' heat and a film's interfaces are left out.", "known_error": "It usually reads low, and it failed its check on changes. For about 35 chalcogenide glasses and films at room temperature, it gave a median of about 0.75 of the measured value, and 0.6 to 1.15 for eight in ten. Most bulk selenides read about 0.7, as did Ge₂Sb₂Te₅, the best-measured film, while one laboratory's films and two Te-rich glasses mostly read high. It followed the changes among bulk Ge–Ga–Se glasses, but among like tellurides it did worse than assuming none. Other temperatures are unchecked, and many such glasses soften or crystallise below 600 K.", "cautions": ["Some of these results are doubtful; see the notes after them."], "at_300_k_w_per_m_k": 0.15, "along_x_y_and_z_at_300_k_w_per_m_k": [0.138, 0.151, 0.162], "by_temperature_w_per_m_k": {"100 K": 0.141, "150 K": 0.147, "200 K": 0.149, "250 K": 0.15, "300 K": 0.15, "400 K": 0.151, "500 K": 0.151, "600 K": 0.151}, "notes_on_the_results": {"cautions": ["In this cell, some interpolated modes away from Γ are imaginary, and are left out.", "In this cell, halving or doubling the Gaussian changes the value at 300 K by 11%.", "In this cell, halving or doubling the Gaussian changes the value at 100 K by 12%.", "Its response to a field was very uneven, or off by over 10% by the program's estimate, so it was run again without the field."]}}, "run_times": ["r²SCAN+rVV10 relaxation, perturbation theory with a field and Allen–Feldman sums in our DFT code (96 atoms): 1,436 s on 16 vCPUs (AMD EPYC).", "r²SCAN+rVV10 relaxation, perturbation theory and Allen–Feldman sums in our DFT code (96 atoms): 826 s on 16 vCPUs (AMD EPYC)."]}